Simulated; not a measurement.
{"film": "amorphous AlN", "guest": "Os", "method": "Plane-wave PAW DFT in our DFT code, at Γ, in fixed periodic cells with one added atom of the guest. Many starts were proposed by a learned potential, and r²SCAN found every structure here, with a cutoff of 330 eV, coarse grids and a held total spin. Energies are single points at those structures, with a free spin and the program's search for lower electronic states, in r²SCAN, r²SCAN+rVV10 and PBEsol at 570 eV, and in HSE06 and DD-PBE0 at 510 eV. (The cutoffs are smooth, and the program's warnings quote their upper ends, 10% higher.) Another method may prefer another site, spin or path than r²SCAN's. DD-PBE0 is PBE0 with 1/ε∞ of exact exchange, here 0.23. A full shell with a wide gap was tested for a magnetic state only in r²SCAN. There is no spin–orbit coupling, and no thermal or zero-point term. A cell's highest filled and lowest empty Kohn–Sham levels are given where they lie at the guest, shifted for its images, which can put them outside the gap.", "cells": "The film is modelled by 6 periodic cells, with no surface, which were chosen from 12 for a low energy and a wide gap. First the learned potential PET-MAD-S 1.6 quenched them from the melt at a median rate of about 100 K/ps, with springs to keep hot anions from pairing. r²SCAN, in an earlier build of our DFT code, then aged each by keeping whichever of over 100 local disturbances lowered it, and r²SCAN+rVV10 relaxed it to zero stress. This record uses 3 of them.", "check_against_measurements": "We found no measured energy of solution or charge level to check these against. Ten ions' bonds in silica, two silicate glasses and As₂Se₃ were a mean of 3.7% from those in X-ray absorption, and mostly too long, which missed our mark of 3%. The measured ions have compensating charges nearby, which these lack, and six are in a glass of another composition.", "known_errors": "Cells scatter by a median 0.14 eV, and in 10 trials another seed's first search moved the stablest energy by a mean of 0.15 eV (each about 6% of a typical one), and at worst by 0.65 eV. In cells four times as large, 9 energies at charge +1 moved by a mean of 0.02 eV (about 1%), 16 at +2 by 0.10 eV (2%), and 10 at higher charges by 0.25 eV (5%), and at worst by 0.53 eV. About a tenth of charged sites have a potential that is centred away from the guest, and can be further off. VASP's r²SCAN, at the same structures, differed from 21 energies of solution by a mean of 0.04 eV (1.5%). A search twice as hard found a site over 0.1 eV lower for 16 of 81 charges, and ended that much higher for 3. Real films have rarer and deeper sites, and other defects, than a few small cells do, and their density may differ.", "film_alone": {"atoms_in_a_cell": {"Al": 54, "N": 54}, "density_g_per_cm3": 3.11, "r²SCAN_permittivity_at_Γ_as_a_median_of_three_cells": {"static": 9.71, "optical": 4.26}, "gap_at_Γ_eV": {"r²SCAN": 2.81, "r²SCAN+rVV10": 2.77, "PBEsol": 2.27, "HSE06": 3.54, "DD-PBE0": 4.12}}, "definitions": "An energy of solution is that of moving one atom from its own crystal (hcp Os, relaxed in each semilocal method on a dense mesh), or from the vacuum, to the lowest site found in a cell. Any electrons go to or from the middle of that method's gap. A real contact sets another Fermi level, and each eV higher adds the charge × 1 eV, so a negative energy needn't mean that the metal dissolves. A charge is the whole cell's, and needn't be the guest's oxidation state. Its images are corrected by Kumagai and Oba's scheme. Charges from −1 to +4 were tried. A learned potential relaxed over 100 starts in a cell, in its voids and its bonds, and at each charge r²SCAN relaxed the lowest few and some others. The guest replaces no atom, so a slow reaction with the film could end lower. A charge has values only if r²SCAN leaves no loose electron, hole or spin in the film in at least half of the cells, though the film's own bonds may take up or give a pair of electrons. A level under 0 or over the gap lies in a band. Two of the film's atoms count as bonded up to 0.33 Å over their covalent radii's sum, unless both are Si, Ge, B or P and they share two or more N, O or C neighbours. A bond is listed as broken or made only if their distance also changes by over 0.5 Å, and a metal's contacts with metals, Si or Ge aren't listed.", "stablest_charge_at_mid-gap": {"r²SCAN": "0", "r²SCAN+rVV10": "0", "PBEsol": "0", "HSE06": "0", "DD-PBE0": "0"}, "its_mean_energy_of_solution_eV": {"from_its_crystal": {"r²SCAN": 3.41, "r²SCAN+rVV10": 3.41, "PBEsol": 3.47}, "from_the_free_atom": {"r²SCAN": -4.67, "r²SCAN+rVV10": -5.15, "PBEsol": -6.0, "HSE06": -4.27, "DD-PBE0": -4.27}}, "references'_moments_μB": {"the_free_atom": 4.0}, "mean_charge_levels_over_the_valence_edge_eV": {"r²SCAN": {"+4/+3": -0.36, "+3/+2": 0.07, "+2/+1": 0.55, "+1/0": 1.01, "0/−1": 1.81}, "r²SCAN+rVV10": {"+4/+3": -0.35, "+3/+2": 0.06, "+2/+1": 0.54, "+1/0": 1.01, "0/−1": 1.8}, "PBEsol": {"+4/+3": -0.37, "+3/+2": -0.14, "+2/+1": 0.55, "+1/0": 0.86, "0/−1": 1.55}, "HSE06": {"+4/+3": 0.23, "+3/+2": 0.59, "+2/+1": 1.16, "+1/0": 1.56, "0/−1": 2.4}, "DD-PBE0": {"+4/+3": 0.52, "+3/+2": 0.87, "+2/+1": 1.45, "+1/0": 1.85, "0/−1": 2.68}}, "methods_agree_on": {"the_stablest_charge": true, "the_sign_from_its_crystal": true, "the_sign_from_the_free_atom": true}, "by_charge": {"−1": {"mean_from_its_crystal_eV": {"r²SCAN": 3.81, "r²SCAN+rVV10": 3.83, "PBEsol": 3.88}, "mean_from_the_free_atom_eV": {"r²SCAN": -4.27, "r²SCAN+rVV10": -4.74, "PBEsol": -5.58, "HSE06": -3.64, "DD-PBE0": -3.65}, "r²SCAN_lowest_sites": {"cell 1": {"from_its_crystal_eV": 3.5, "charge_correction_in_that_eV": 0.23, "film's_bonds_changed": {"broken": {"Al–N": 5}, "made": {"Al–N": 4}}, "neighbours_Å": "N 2.06, N 2.13, Al 2.25, N 2.44, Al 2.51", "guest's_Bader_charge_e": -1.08, "cell's_moment_μB": 1.0, "guest's_Hirshfeld_moment_μB": 0.77, "highest_filled_level": {"over_the_film's_valence_edge_eV": 1.7, "share_on_the_guest": 0.55}, "lowest_empty_level": {"over_the_film's_valence_edge_eV": 2.87, "share_on_the_guest": 0.61}, "atoms_within_3.6_Å_of_the_guest_xyz": "N 0.96 1.80 0.31; N -1.27 -1.66 0.38; Al -1.64 0.26 -1.51; N 1.29 -0.66 1.96; Al 1.70 0.03 -1.84; Al -0.04 -2.07 1.63; Al 2.26 0.71 1.17; Al -2.79 -0.72 0.87; N 3.00 0.32 -0.52; Al 0.78 2.77 -1.27; Al 0.21 2.74 1.64; Al 0.18 -0.06 3.34; N -0.51 1.59 2.91; Al -1.50 -2.96 -0.90; N -3.35 0.00 -0.82"}, "cell 2": {"from_its_crystal_eV": 4.16, "charge_correction_in_that_eV": 0.24, "film's_bonds_changed": {"broken": {"Al–N": 4}, "made": {"Al–N": 2}}, "neighbours_Å": "N 2.10, N 2.10, N 2.34, Al 2.36, Al 2.38, Al 2.46", "guest's_Bader_charge_e": -1.18, "cell's_moment_μB": 1.0, "guest's_Hirshfeld_moment_μB": 0.72, "highest_filled_level": {"over_the_film's_valence_edge_eV": 1.82, "share_on_the_guest": 0.51}, "lowest_empty_level": {"over_the_film's_valence_edge_eV": 2.9, "share_on_the_guest": 0.57}, "atoms_within_3.6_Å_of_the_guest_xyz": "N -0.62 -0.95 1.76; N 0.02 0.80 -1.94; N -0.43 2.04 1.05; Al 2.31 0.49 -0.05; Al -1.79 0.80 -1.35; Al 1.35 -1.95 -0.66; Al -0.64 0.85 2.47; Al -2.33 -1.45 0.97; N -2.94 0.12 0.14; Al 0.31 -0.80 -2.86; N 2.73 -1.25 0.42; Al 1.12 2.88 0.60; Al 1.37 2.02 -2.31; N 2.73 1.87 1.17; Al 0.04 -2.44 2.60; N 2.05 -1.63 -2.45"}, "cell 3": {"from_its_crystal_eV": 3.78, "charge_correction_in_that_eV": 0.17, "film's_bonds_changed": {"broken": {"Al–N": 3}, "made": {"Al–N": 2}}, "neighbours_Å": "N 2.06, N 2.17, Al 2.33, N 2.42, Al 2.43, Al 2.60", "guest's_Bader_charge_e": -1.29, "cell's_moment_μB": 1.0, "guest's_Hirshfeld_moment_μB": 0.66, "highest_filled_level": {"over_the_film's_valence_edge_eV": 1.34, "share_on_the_guest": 0.5}, "lowest_empty_level": {"over_the_film's_valence_edge_eV": 2.75, "share_on_the_guest": 0.48}, "atoms_within_3.6_Å_of_the_guest_xyz": "N -0.70 1.87 0.48; N 1.59 -1.42 -0.44; Al -1.43 -1.44 -1.13; N 0.23 1.28 -2.05; Al 1.27 -0.32 -2.04; Al -1.69 -1.25 1.54; Al 0.41 -2.70 0.18; Al 0.30 2.72 -0.92; Al -2.42 1.57 1.18; Al 0.24 2.48 1.92; Al -1.49 1.09 -2.58; N -0.36 -2.65 1.87; Al 3.01 -1.18 0.71; N -2.90 -1.65 0.13; N -2.38 -0.49 -2.36; N -2.41 0.21 2.56; N 1.98 1.94 2.29"}}}, "0": {"mean_from_its_crystal_eV": {"r²SCAN": 3.41, "r²SCAN+rVV10": 3.41, "PBEsol": 3.47}, "mean_from_the_free_atom_eV": {"r²SCAN": -4.67, "r²SCAN+rVV10": -5.15, "PBEsol": -6.0, "HSE06": -4.27, "DD-PBE0": -4.27}, "r²SCAN_lowest_sites": {"cell 1": {"from_its_crystal_eV": 3.23, "film's_bonds_changed": {"broken": {"Al–N": 5}, "made": {"Al–N": 4}}, "neighbours_Å": "N 1.96, N 2.09, Al 2.30, N 2.40, Al 2.56", "guest's_Bader_charge_e": -0.6, "cell's_moment_μB": 2.0, "guest's_Hirshfeld_moment_μB": 1.37, "highest_filled_level": {"over_the_film's_valence_edge_eV": 0.53, "share_on_the_guest": 0.58}, "lowest_empty_level": {"over_the_film's_valence_edge_eV": 1.88, "share_on_the_guest": 0.54}, "atoms_within_3.6_Å_of_the_guest_xyz": "N 0.90 1.72 0.26; N -1.24 -1.65 0.32; Al -1.72 0.08 -1.53; N 1.25 -0.74 1.91; Al 1.74 -0.03 -1.87; Al 2.28 0.64 1.18; Al -0.07 -2.17 1.63; N 2.99 0.27 -0.52; Al -2.82 -0.79 0.89; Al 0.19 2.69 1.64; Al 0.80 2.76 -1.31; N -0.52 1.52 2.90; Al 0.16 -0.14 3.33; N -3.39 -0.09 -0.80; Al -1.51 -3.03 -0.90"}, "cell 2": {"from_its_crystal_eV": 3.59, "film's_bonds_changed": {"broken": {"Al–N": 4}, "made": {"Al–N": 2}}, "neighbours_Å": "N 1.95, N 2.06, Al 2.42, Al 2.44, Al 2.45, N 2.48", "guest's_Bader_charge_e": -0.73, "cell's_moment_μB": 2.0, "guest's_Hirshfeld_moment_μB": 1.28, "highest_filled_level": {"over_the_film's_valence_edge_eV": 0.76, "share_on_the_guest": 0.53}, "lowest_empty_level": {"over_the_film's_valence_edge_eV": 2.11, "share_on_the_guest": 0.5}, "atoms_within_3.6_Å_of_the_guest_xyz": "N 0.03 0.86 -1.75; N -0.66 -0.82 1.77; Al 2.33 0.63 0.01; Al 1.38 -1.92 -0.63; Al -1.91 0.94 -1.22; N -0.49 2.17 1.10; Al -0.70 0.98 2.50; Al 0.27 -0.72 -2.80; N 2.67 -1.11 0.49; Al -2.41 -1.33 1.03; N -3.01 0.25 0.22; Al 1.04 3.03 0.67; Al 1.32 2.16 -2.25; N 2.01 -1.52 -2.40; Al -0.02 -2.31 2.65; N 2.66 2.00 1.22; N 2.91 1.25 -1.71"}, "cell 3": {"from_its_crystal_eV": 3.41, "film's_bonds_changed": {"broken": {"Al–N": 3}, "made": {"Al–N": 2}}, "neighbours_Å": "N 2.07, N 2.13, N 2.14, Al 2.32, Al 2.40, Al 2.93", "guest's_Bader_charge_e": -0.77, "cell's_moment_μB": 0, "highest_filled_level": {"over_the_film's_valence_edge_eV": 0.91, "share_on_the_guest": 0.5}, "lowest_empty_level": {"over_the_film's_valence_edge_eV": 2.19, "share_on_the_guest": 0.41}, "atoms_within_3.6_Å_of_the_guest_xyz": "N -0.74 1.85 0.57; N 0.10 1.17 -1.78; N 1.54 -1.44 -0.39; Al -1.51 -1.41 -1.05; Al 1.24 -0.36 -2.02; Al 0.33 -2.72 0.15; Al 0.24 2.74 -0.82; Al -1.96 -1.35 1.71; N -0.42 -2.53 1.84; Al -1.58 1.12 -2.52; Al 0.20 2.50 1.97; Al -2.48 1.60 1.23; Al 2.97 -1.17 0.74; N -2.44 -0.47 -2.30; N -2.99 -1.63 0.18"}}}, "+1": {"mean_from_its_crystal_eV": {"r²SCAN": 3.81, "r²SCAN+rVV10": 3.78, "PBEsol": 3.74}, "mean_from_the_free_atom_eV": {"r²SCAN": -4.28, "r²SCAN+rVV10": -4.78, "PBEsol": -5.72, "HSE06": -4.05, "DD-PBE0": -4.06}, "r²SCAN_lowest_sites": {"cell 1": {"from_its_crystal_eV": 3.83, "charge_correction_in_that_eV": 0.14, "film's_bonds_changed": {"broken": {"Al–N": 4}, "made": {"Al–N": 4}}, "neighbours_Å": "N 2.01, N 2.11, N 2.30, N 2.30, Al 2.41, Al 2.41, Al 2.52", "guest's_Bader_charge_e": -0.24, "cell's_moment_μB": 1.0, "guest's_Hirshfeld_moment_μB": 0.65, "highest_filled_level": {"over_the_film's_valence_edge_eV": -0.02, "share_on_the_guest": 0.52}, "lowest_empty_level": {"over_the_film's_valence_edge_eV": 1.06, "share_on_the_guest": 0.55}, "atoms_within_3.6_Å_of_the_guest_xyz": "N 0.43 1.90 0.49; N -1.63 -1.28 0.40; N 2.25 0.38 -0.29; N 0.79 -0.53 2.09; Al 1.36 0.12 -1.99; Al -2.04 0.15 -1.28; Al 1.79 0.94 1.51; Al -0.56 -1.94 1.79; Al 0.32 2.93 -1.12; Al -0.33 2.86 1.83; N 1.22 1.93 -2.54; Al -3.30 -0.57 1.08; Al -0.36 0.06 3.51; Al -1.98 -2.83 -0.74"}, "cell 2": {"from_its_crystal_eV": 4.08, "charge_correction_in_that_eV": 0.15, "film's_bonds_changed": {"broken": {"Al–N": 3}, "made": {"Al–N": 2}}, "neighbours_Å": "N 1.98, N 1.98, Al 2.47, N 2.50, Al 2.54", "guest's_Bader_charge_e": -0.16, "cell's_moment_μB": 3.0, "guest's_Hirshfeld_moment_μB": 1.88, "highest_filled_level": {"over_the_film's_valence_edge_eV": 0.21, "share_on_the_guest": 0.4}, "lowest_empty_level": {"over_the_film's_valence_edge_eV": 1.49, "share_on_the_guest": 0.56}, "atoms_within_3.6_Å_of_the_guest_xyz": "N -0.87 -0.48 1.71; N -0.13 1.02 -1.69; Al 2.21 1.08 -0.09; N 2.38 -0.67 0.41; Al 1.48 -1.91 -0.76; Al -2.00 1.29 -1.23; N -0.76 2.54 0.98; Al -0.93 1.36 2.38; Al 0.09 -0.44 -2.90; Al -2.64 -0.96 0.95; N -3.18 0.64 0.15; Al -0.23 -1.99 2.58; N 1.84 -1.21 -2.49; Al 0.78 3.38 0.59; Al 1.06 2.42 -2.37; N -2.61 -2.46 -0.28"}, "cell 3": {"from_its_crystal_eV": 3.5, "charge_correction_in_that_eV": 0.18, "film's_bonds_changed": {"broken": {"Al–N": 4}, "made": {"Al–N": 2}}, "neighbours_Å": "N 1.82, N 2.08, N 2.31, Al 2.33, Al 2.38", "guest's_Bader_charge_e": -0.37, "cell's_moment_μB": 1.0, "guest's_Hirshfeld_moment_μB": 0.64, "highest_filled_level": {"over_the_film's_valence_edge_eV": -0.09, "share_on_the_guest": 0.44}, "lowest_empty_level": {"over_the_film's_valence_edge_eV": 1.31, "share_on_the_guest": 0.54}, "atoms_within_3.6_Å_of_the_guest_xyz": "N 1.10 -1.38 0.42; N -0.90 1.73 0.71; N -0.15 1.41 -1.83; Al 0.94 -0.04 -2.13; Al -1.66 -1.41 -0.94; Al 0.01 2.78 -0.66; Al 0.02 -2.88 0.50; Al 2.83 -1.19 1.07; Al -1.83 1.18 -2.43; Al -0.04 2.49 2.13; Al -2.23 -1.46 1.99; N -2.62 -0.43 -2.12; Al -2.69 1.58 1.39; N -0.72 -2.64 2.13; N -3.09 -1.59 0.35"}}}, "+2": {"mean_from_its_crystal_eV": {"r²SCAN": 4.66, "r²SCAN+rVV10": 4.62, "PBEsol": 4.33}, "mean_from_the_free_atom_eV": {"r²SCAN": -3.42, "r²SCAN+rVV10": -3.94, "PBEsol": -5.14, "HSE06": -3.44, "DD-PBE0": -3.46}, "r²SCAN_lowest_sites": {"cell 1": {"from_its_crystal_eV": 4.9, "charge_correction_in_that_eV": 0.59, "film's_bonds_changed": {"broken": {"Al–N": 3}, "made": {"Al–N": 2}}, "neighbours_Å": "N 1.71, N 1.93, Al 2.55, Al 2.82", "guest's_Bader_charge_e": 0.06, "cell's_moment_μB": 0, "lowest_empty_level": {"over_the_film's_valence_edge_eV": 0.93, "share_on_the_guest": 0.49}, "atoms_within_3.6_Å_of_the_guest_xyz": "N 1.68 -0.31 0.16; N -1.60 -0.16 1.07; Al 0.10 2.34 -1.01; Al 1.67 -0.25 2.15; Al 0.65 -0.69 -2.66; Al -2.48 -1.38 -0.13; N 0.44 -1.66 2.35; N -1.35 -2.86 -0.17; Al -1.19 -0.94 2.86; Al 0.10 -3.07 1.10; N -2.76 -0.50 -1.75; N -1.67 2.48 -1.46; Al -2.36 1.23 2.15; Al -2.09 1.04 -2.53; N 0.72 3.41 0.34; Al 3.57 -0.13 -0.13; N 2.38 1.45 2.24"}, "cell 2": {"from_its_crystal_eV": 4.22, "charge_correction_in_that_eV": 0.5, "film's_bonds_changed": {"broken": {"Al–N": 5}, "made": {"Al–N": 4}}, "neighbours_Å": "N 1.88, N 1.95, N 2.00, Al 2.40, Al 2.42", "guest's_Bader_charge_e": 0.22, "cell's_moment_μB": 0, "highest_filled_level": {"over_the_film's_valence_edge_eV": 0.41, "share_on_the_guest": 0.51}, "lowest_empty_level": {"over_the_film's_valence_edge_eV": 1.73, "share_on_the_guest": 0.36}, "atoms_within_3.6_Å_of_the_guest_xyz": "N -0.39 -1.57 0.97; N -0.29 1.75 0.81; N 0.12 0.14 -1.99; Al 2.38 0.13 -0.29; Al -1.75 0.38 -1.63; N -2.85 -0.23 -0.15; Al 1.30 2.54 0.32; Al -2.26 -1.84 0.59; Al -0.63 1.62 2.61; N 2.80 -1.59 0.12; Al 1.41 1.56 -2.56; N 2.87 1.53 0.90; Al 0.45 -1.26 -3.20; N 0.97 3.02 -1.46; Al -3.24 0.90 1.24; Al 0.19 -2.82 2.20"}, "cell 3": {"from_its_crystal_eV": 4.87, "charge_correction_in_that_eV": 0.77, "film's_bonds_changed": {"broken": {"Al–N": 3}, "made": {"Al–N": 2}}, "neighbours_Å": "N 1.96, N 1.97, N 2.08, Al 2.42, Al 3.09", "guest's_Bader_charge_e": 0.23, "cell's_moment_μB": 2.0, "guest's_Hirshfeld_moment_μB": 1.23, "lowest_empty_level": {"over_the_film's_valence_edge_eV": 0.3, "share_on_the_guest": 0.54}, "atoms_within_3.6_Å_of_the_guest_xyz": "N -0.74 1.73 0.56; N 1.35 -1.37 -0.42; N 0.12 1.04 -1.79; Al -1.55 -1.50 -1.10; Al 1.29 -0.40 -2.17; Al 0.27 2.69 -0.89; Al 0.28 -2.90 0.10; Al -2.05 -1.50 1.75; Al 0.20 2.44 1.95; N -0.44 -2.58 1.76; Al -2.54 1.54 1.22; Al -1.55 1.06 -2.63; Al 2.96 -1.24 0.68; N -2.41 -0.52 -2.33; N -2.96 -1.68 0.14; N 1.93 1.90 2.26; N -2.47 0.15 2.57"}}}, "+3": {"mean_from_its_crystal_eV": {"r²SCAN": 6.0, "r²SCAN+rVV10": 5.95, "PBEsol": 5.6}, "mean_from_the_free_atom_eV": {"r²SCAN": -2.08, "r²SCAN+rVV10": -2.62, "PBEsol": -3.86, "HSE06": -2.26, "DD-PBE0": -2.27}, "r²SCAN_lowest_sites": {"cell 1": {"from_its_crystal_eV": 6.23, "charge_correction_in_that_eV": 1.53, "film's_bonds_changed": {"broken": {"Al–N": 4}, "made": {"Al–N": 1}}, "neighbours_Å": "N 1.83, N 2.04, N 2.06, N 2.30, Al 2.37, Al 2.79", "guest's_Bader_charge_e": 0.59, "cell's_moment_μB": 1.0, "guest's_Hirshfeld_moment_μB": 0.65, "highest_filled_level": {"over_the_film's_valence_edge_eV": -0.89, "share_on_the_guest": 0.44}, "lowest_empty_level": {"over_the_film's_valence_edge_eV": 0.41, "share_on_the_guest": 0.42}, "atoms_within_3.6_Å_of_the_guest_xyz": "N -1.12 0.06 -1.45; N 1.15 -1.29 -1.09; N 0.60 1.38 1.41; N 0.80 -1.48 1.57; Al -0.78 -2.14 0.67; Al 0.90 2.53 -0.15; Al 1.83 0.07 2.06; Al -2.20 0.21 1.71; Al -2.16 1.52 -1.11; N 2.05 1.52 -1.36; Al 2.27 -1.87 0.31; N -0.88 2.85 -0.66; Al 2.08 -0.19 -2.31; Al -0.72 -0.56 -3.12; N -2.37 -1.69 1.46; N 3.16 -0.34 0.80; N -2.94 1.51 0.57; Al 0.50 -2.84 -1.84"}, "cell 2": {"from_its_crystal_eV": 5.19, "charge_correction_in_that_eV": 1.32, "film's_bonds_changed": {"broken": {"Al–N": 5}, "made": {"Al–N": 4}}, "neighbours_Å": "N 1.82, N 1.90, N 2.00, Al 2.47", "guest's_Bader_charge_e": 0.63, "cell's_moment_μB": 1.0, "guest's_Hirshfeld_moment_μB": 0.62, "highest_filled_level": {"over_the_film's_valence_edge_eV": -0.6, "share_on_the_guest": 0.5}, "lowest_empty_level": {"over_the_film's_valence_edge_eV": 0.4, "share_on_the_guest": 0.53}, "atoms_within_3.6_Å_of_the_guest_xyz": "N -0.41 -1.56 0.85; N -0.28 1.75 0.68; N 0.10 0.15 -1.99; Al 2.43 0.17 -0.39; Al -1.78 0.41 -1.74; N -2.85 -0.19 -0.26; Al 1.31 2.62 0.21; Al -2.33 -1.82 0.48; Al -0.66 1.67 2.54; N 2.76 -1.56 0.02; N 2.85 1.58 0.78; Al 1.40 1.61 -2.68; Al 0.43 -1.23 -3.26; Al 0.16 -2.81 2.12; N 0.95 3.06 -1.56; Al -3.26 0.93 1.14"}, "cell 3": {"from_its_crystal_eV": 6.59, "charge_correction_in_that_eV": 1.5, "film's_bonds_changed": {"broken": {"Al–N": 3}, "made": {"Al–N": 2}}, "neighbours_Å": "N 1.96, N 1.96, N 2.08, Al 2.42, Al 3.06", "guest's_Bader_charge_e": 0.26, "cell's_moment_μB": 1.0, "guest's_Hirshfeld_moment_μB": 1.22, "highest_filled_level": {"over_the_film's_valence_edge_eV": -1.18, "share_on_the_guest": 0.39}, "atoms_within_3.6_Å_of_the_guest_xyz": "N -0.73 1.73 0.58; N 1.35 -1.36 -0.43; N 0.11 1.05 -1.79; Al -1.55 -1.49 -1.12; Al 1.29 -0.38 -2.17; Al 0.29 2.68 -0.87; Al 0.29 -2.89 0.09; Al -2.06 -1.47 1.73; N -0.44 -2.55 1.74; Al 0.21 2.45 1.96; Al -2.54 1.55 1.20; Al -1.55 1.05 -2.64; Al 2.97 -1.23 0.68; N -2.96 -1.67 0.11; N -2.40 -0.53 -2.35; N 1.94 1.92 2.26; N -2.46 0.19 2.56"}}}, "+4": {"mean_from_its_crystal_eV": {"r²SCAN": 7.77, "r²SCAN+rVV10": 7.68, "PBEsol": 7.1}, "mean_from_the_free_atom_eV": {"r²SCAN": -0.32, "r²SCAN+rVV10": -0.88, "PBEsol": -2.36, "HSE06": -0.71, "DD-PBE0": -0.73}, "r²SCAN_lowest_sites": {"cell 1": {"from_its_crystal_eV": 8.16, "charge_correction_in_that_eV": 2.52, "film's_bonds_changed": {"broken": {"Al–N": 5}, "made": {"Al–N": 2}}, "neighbours_Å": "N 1.84, N 2.03, N 2.04, N 2.17, Al 2.80", "guest's_Bader_charge_e": 1.08, "cell's_moment_μB": 2.0, "guest's_Hirshfeld_moment_μB": 1.17, "highest_filled_level": {"over_the_film's_valence_edge_eV": -1.45, "share_on_the_guest": 0.4}, "lowest_empty_level": {"over_the_film's_valence_edge_eV": -0.49, "share_on_the_guest": 0.45}, "atoms_within_3.6_Å_of_the_guest_xyz": "N -1.16 -0.01 -1.42; N 1.11 -1.28 -1.12; N 0.56 1.40 1.38; N 0.71 -1.42 1.48; Al 0.86 2.57 -0.16; Al 1.80 0.09 2.03; Al -0.77 -2.52 0.85; Al -2.23 0.22 1.68; N 1.95 1.51 -1.37; Al -2.20 1.49 -1.15; Al 2.24 -1.86 0.26; N -0.92 2.85 -0.70; Al 2.04 -0.21 -2.36; N -2.35 -1.67 1.39; N 3.12 -0.33 0.78; Al -0.76 -0.57 -3.14; N -2.98 1.50 0.54; Al 0.46 -2.83 -1.90"}, "cell 2": {"from_its_crystal_eV": 7.04, "charge_correction_in_that_eV": 2.46, "film's_bonds_changed": {"broken": {"Al–N": 5}, "made": {"Al–N": 4}}, "neighbours_Å": "N 1.81, N 1.86, N 1.89, Al 2.53", "guest's_Bader_charge_e": 0.96, "cell's_moment_μB": 2.0, "guest's_Hirshfeld_moment_μB": 1.16, "lowest_empty_level": {"over_the_film's_valence_edge_eV": -0.44, "share_on_the_guest": 0.54}, "atoms_within_3.6_Å_of_the_guest_xyz": "N -0.45 -1.50 0.92; N 0.09 0.00 -1.86; N -0.28 1.74 0.68; Al 2.49 0.20 -0.43; Al -1.85 0.42 -1.73; N -2.87 -0.19 -0.26; Al 1.32 2.65 0.20; Al -2.36 -1.82 0.48; Al -0.67 1.69 2.55; N 2.74 -1.54 0.00; N 2.84 1.59 0.75; Al 0.14 -2.80 2.14; Al 0.45 -1.26 -3.28; N 0.95 3.07 -1.58; Al -3.27 0.94 1.13; Al 1.51 1.74 -2.76"}, "cell 3": {"from_its_crystal_eV": 8.1, "charge_correction_in_that_eV": 2.12, "film's_bonds_changed": {"broken": {"Al–N": 6}, "made": {"Al–N": 5}}, "neighbours_Å": "N 2.04, N 2.04, N 2.08, N 2.17, N 2.50, N 2.59, Al 2.63", "guest's_Bader_charge_e": 1.25, "cell's_moment_μB": 2.0, "guest's_Hirshfeld_moment_μB": 1.27, "highest_filled_level": {"over_the_film's_valence_edge_eV": -1.25, "share_on_the_guest": 0.4}, "lowest_empty_level": {"over_the_film's_valence_edge_eV": -0.26, "share_on_the_guest": 0.59}, "atoms_within_3.6_Å_of_the_guest_xyz": "N -0.62 -1.40 -1.35; N 0.65 -1.38 1.36; N 0.08 1.46 1.48; N 1.92 -0.26 -0.96; N -2.20 -0.51 1.08; N -1.13 2.08 -1.07; Al -2.46 0.89 -0.27; Al 0.82 0.09 2.52; Al -1.02 -2.02 1.40; Al 0.89 -0.92 -2.40; Al 0.05 2.82 0.21; Al -2.23 -1.22 -2.28; Al 1.57 -2.94 1.00; N 0.44 0.57 -3.44; Al -0.70 -3.30 -1.05"}}}}, "doubts": ["Some of these results are doubtful; see the notes after them."], "notes_on_the_results": {"doubts": ["At charge +3 in cell 3, in r²SCAN, r²SCAN+rVV10, PBEsol and HSE06, a hole lies in the film, or in a new bond between its anions.", "At charge +3 in cell 3, in DD-PBE0, much of the spin lies in the film, away from the guest."]}, "run_times": ["the guest's starting places, by geometry alone, 3 runs: 8 s each on 4 vCPUs (AMD EPYC 9755).", "relaxations with a learned potential, and not DFT, 36 runs (109 atoms): 3 to 13 s each on one shared H100.", "relaxations at each charge, in r²SCAN at the searches' cutoff, in our DFT code, 3 runs (109 atoms): 238 to 289 s each on one H100.", "single points in r²SCAN, then r²SCAN+rVV10, then PBEsol, with the search for lower states, in our DFT code, 21 runs (108 to 109 atoms): 38 to 492 s each on 8 vCPUs (AMD EPYC, AMD EPYC 9755).", "single points in HSE06, then DD-PBE0, with the search for lower states, in our DFT code, 3 runs (108 atoms): 12 to 17 s each on one H200.", "single points in HSE06, then DD-PBE0, with the search for lower states, in our DFT code, 18 runs (109 atoms): 22 to 53 s each on one H100.", "relaxations of the film with the guest taken out, in r²SCAN at the searches' cutoff, in our DFT code, 3 runs (108 atoms): 445 to 882 s each on 4 vCPUs (AMD EPYC 9755).", "single points in r²SCAN, with the search for lower states, in our DFT code, 3 runs (108 atoms): 233 to 516 s each on 8 vCPUs (AMD EPYC 9755).", "the free atom in r²SCAN, in our DFT code (1 atoms): 30 s on 8 vCPUs (AMD EPYC).", "the free atom in r²SCAN+rVV10, in our DFT code (1 atoms): 38 s on 8 vCPUs (AMD EPYC).", "the free atom in PBEsol, in our DFT code (1 atoms): 22 s on 8 vCPUs (AMD EPYC).", "the free atom in HSE06, in our DFT code (1 atoms): 49 s on 8 vCPUs (AMD EPYC).", "the free atom in DD-PBE0, in our DFT code (1 atoms): 105 s on 8 vCPUs (AMD EPYC 9755).", "the guest's own crystal, relaxed in r²SCAN, in our DFT code (2 atoms): 19 s on 8 vCPUs (AMD EPYC).", "the guest's own crystal, relaxed in r²SCAN+rVV10, in our DFT code (2 atoms): 22 s on 8 vCPUs (AMD EPYC).", "the guest's own crystal, relaxed in PBEsol, in our DFT code (2 atoms): 13 s on 8 vCPUs (AMD EPYC)."]}